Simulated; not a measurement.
{"formula": "PdAl4Si", "space_group": "I4_1/amd", "property": "electric field gradients and quadrupole couplings", "method": {"name": "r²SCAN", "program": "our DFT code", "known_error": "In our tests on 74 crystals, 83 quadrupole couplings of various elements lay typically 10% from the measured ones, and within 25% four times in five, though small ones can be far off."}, "notes": ["The gradients are for atoms at rest. Vzz is the tensor's principal value of largest size. A coupling is the size of eQVzz/h, for the isotope's tabulated quadrupole moment Q (Stone, IAEA, INDC(NDS)-0833, 2021).", "The gradient at Pd is what is left of large parts that cancel. In our repeats of gradients over 0.3 × 10²¹ V/m² that passed our other checks, our DFT code's and VASP's sizes differed by over a quarter at 3 of 36 sites of Pd and 12 of 55 of Pt."], "caution": "Some of these results are doubtful; see the notes after them.", "structure": {"origin_choice": 2, "cell": {"a": 5.936, "c": 11.829}, "sites": [["Pd", "4a", 0, 0.75, 0.125], ["Al", "16f", 0.2397, 0, 0], ["Si", "4b", 0, 0.25, 0.375]], "relaxed_in": "r²SCAN", "starting_structure": "a guess, made by putting other elements into another crystal's structure, and relaxing or resizing it with learned potentials"}, "values": {"sites": {"Pd": {"Vzz_1e21_V_per_m2": 0.46, "asymmetry": 0.0, "isotope": "105Pd", "quadrupole_coupling_size_MHz": 7.29, "highest_NQR_line_MHz": 2.19}, "Al": {"Vzz_1e21_V_per_m2": -2.4, "asymmetry": 0.64, "Vzz_axis": "at 34° to its shortest bond (to Pd)", "isotope": "27Al", "quadrupole_coupling_size_MHz": 8.52, "highest_NQR_line_MHz": 2.39}, "Si": {"Vzz_1e21_V_per_m2": 0.29, "asymmetry": 0.0}}}, "ground_state": {"method": "r²SCAN", "program": "our DFT code", "energy_above_hull_meV_per_atom": 4, "magnetic_order": "none"}, "notes_on_the_results": {"notes": ["By Löwdin's projections, Al's p orbital along the axis of Vzz holds 0.80 electrons, and the two across it 0.60 each on average. These counts move charge from anions to cations, so they compare only between sites with like neighbours, and to about 0.03 electron. In our tests an imbalance of under 0.2 electron followed the gradient poorly.", "At Pd and Si, a coarser mesh of k-points may change the gradient by up to a quarter, or by 0.04 × 10²¹ V/m² where it is small.", "The remaining notes are on the crystal's structure and ground state.", "Learned potentials relaxed some other structures of this formula and put them higher, and DFT didn't calculate them, so one may still be lower."]}, "run_times": {"this_property": ["Our DFT code, r²SCAN single point with electric field gradients (12 atoms, 972 k-points): 6 s on 16 vCPUs (AMD EPYC).", "Our DFT code, r²SCAN single point with electric field gradients (12 atoms, 432 k-points): 10 s on 4 vCPUs (AMD EPYC).", "Our DFT code, r²SCAN single point (12 atoms, 432 k-points): 16 s on 4 vCPUs (AMD EPYC).", "Together these used 3.3 vCPU-minutes."]}}